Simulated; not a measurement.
{"formula": "HgHfF6", "space_group": "R-3", "property": "relaxed structure and formation energy", "method": {"name": "r²SCAN", "program": "our DFT code", "known_error": "On oxides and halides in our tests, it missed measured formation enthalpies by 0.07 eV per atom and volumes by 1% on average. Its competing phases and elements may have used any of our builds. Put on one zero, their energies agreed within 0.13 meV per atom in nine of ten, but about one magnetic run in fifty ended in another state."}, "notes": ["The values with spin–orbit coupling rest on a further run, with no atom moved. All the others leave it out. In our tests on six compounds, our DFT code and VASP differed by 0.01 eV per atom on average in the coupling's effect on the formation energy.", "The hull is built from a list of measured and predicted phases of these elements, in the same method. Most of those were relaxed by a learned potential and then loosely by DFT, which in a few left the potential's cell as it was.", "In our tests the cohesive energies of 22 transition metals missed by 0.4 eV per atom on average, and a compound carries its elements' errors in proportion.", "The formation energy is relative to solid Hg, hcp Hf and F₂ molecules.", "The gap of a halide in r²SCAN is typically 25 to 35% too narrow, by our tests.", "With spin–orbit coupling a gap in r²SCAN is usually too narrow, so it needn't be nearer the real one than the gap without."], "structure": {"cell": {"a": 5.397, "c": 15.476}, "sites": [["Hg", "3a", 0, 0, 0], ["Hf", "3b", 0, 0, 0.5], ["F", "18f", 0.0224, 0.376, 0.2424]], "relaxed_in": "r²SCAN", "before_relaxation": {"source": "a calculated one, made by putting other elements into a structure from the Materials Project or the Crystallography Open Database and relaxing it with the learned potential PET-OMat", "space_group": "R-3", "cell": {"a": 5.958, "c": 14.982}, "sites": [["Hg", "3a", 0, 0, 0], ["Hf", "3b", 0, 0, 0.5], ["F", "18f", 0.0266, 0.4417, 0.2439]]}}, "values": {"formation_energy_eV_per_atom": -3.108, "energy_above_hull_meV_per_atom": 44, "cohesive_energy_eV_per_atom": 4.62, "band_gap_eV": 4.22, "gap_is_direct": false, "least_direct_gap_eV": 4.77, "density_g_per_cm3": 6.29, "volume_Å3_per_atom": 16.27, "magnetic_order": "none", "formation_energy_with_spin_orbit_eV_per_atom": -3.097, "band_gap_with_spin_orbit_eV": 4.08, "least_direct_gap_with_spin_orbit_eV": 4.61, "dimensions_of_bonding": 3, "is_polar": false, "nearest_neighbours_Å": {"Hf–F": 2.0, "Hg–F": 2.3}, "neighbours": {"Hg": "6 F at 2.30 Å [HgF₆ octahedron, angles 86 to 94°]", "Hf": "6 F at 2.00 Å [HfF₆ octahedron]", "F": "1 Hf at 2.00 Å and 1 Hg at 2.30 Å (Hf–F–Hg 140°)"}, "lowest_mixture_of_other_formulas": [{"formula": "HfF4", "space_group": "P4_2/m", "share_of_atoms": 0.625, "formation_energy_eV_per_atom": -4.076, "structure_is_by_analogy": true}, {"formula": "HgF2", "space_group": "Fm-3m", "share_of_atoms": 0.375, "formation_energy_eV_per_atom": -1.614, "structure_is_by_analogy": true}], "energy_above_that_mixture_meV_per_atom": 44}, "notes_on_the_results": {"notes": ["DFT reaches this structure both by itself and after a learned potential has taken the relaxation's first steps. No distortion of lower symmetry was looked for, except any that an order of spins or orbitals brings, so the crystal may be unstable against one.", "Through its 6 F, Hg shares corners with 6 Hf. Through its 6 F, Hf shares corners with 6 Hg.", "The HfF₄ in the mixture lies 6 meV per atom below a measured form, which is in space group C2/c (COD 1539700).", "Another structure of this formula, one from OQMD in space group Fm-3m, lies 8 meV per atom above the crystal.", "No moments survive from a start with parallel spins.", "The band gap is indirect, from the zone-boundary point k = (0.5, 0, 0.5) to Γ. The least direct gap lies at Γ. Here k is in the reciprocal axes of the conventional cell."]}, "run_times": {"relaxation_and_ground_state": ["Our DFT code, r²SCAN single point, 4 runs (8 atoms): from 5 s (4×4×4 k-mesh) to 23 s (7×7×7 k-mesh) on 4 vCPUs, summing to 44 s.", "Our DFT code, r²SCAN relaxation, 3 runs (8 atoms): from 9 s (81 k-points, 8 steps) to 10 s (4×4×4 k-mesh, 2 steps) on 4 vCPUs (Intel Xeon), summing to 28 s.", "Our DFT code, r²SCAN single point with band energies, 2 runs (8 atoms, 81 k-points): 5 s (bands at 50 k-points) and 10 s (bands at 89 k-points) on 4 vCPUs (Intel Xeon 6975P-C).", "Our DFT code, r²SCAN+SOC single point with band energies, 2 runs (8 atoms, 4×4×4 k-mesh): 7 s (bands at 9 k-points) and 14 s (with a search for the band edges over many further k-points) on 4 vCPUs (Intel Xeon).", "Together these used 7.2 vCPU-minutes."]}}